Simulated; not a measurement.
{"formula": "Cu2ZnSnSe4", "space_group": "I-4", "property": "Seebeck coefficient against doping and temperature", "of": {"carriers": "electrons"}, "method": {"name": "Boltzmann equation at a constant relaxation time, on HSE06's bands with spin–orbit coupling, as our own script fitted them to its levels and r²SCAN's", "program": "The DFT code and BoltzTraP2 26.3.1", "known_error": "In our tests on five undoped semimetals at 300 K, it had the wrong sign in two, and missed the measured coefficients by 8 to 79 μV/K, while it gave another, Fe₂VAl, a false gap of about 1 eV. In our tests on 16 doped crystals with gaps under 1 eV in r²SCAN, it missed 66 measured coefficients by 20 μV/K in the median, and nine in ten by under 70."}, "notes": ["BoltzTraP2 interpolated the bands from 234 k-points that symmetry leaves distinct, and misses further points near the edges by about 1 meV.", "Each mass is that of one parabolic band with as many electrons and the same conductivity or Seebeck coefficient. Those are of the electrons alone, and count the undoped crystal's own among them.", "The values without an axis are for grains of all orientations side by side.", "While one sign of carrier conducts, the coefficient depends on how the relaxation time changes with energy, and not on its length. The second set of values has scattering in proportion to the density of states, which in doped crystals missed measurements by more, nearly always falling short, and sometimes had the wrong sign.", "Doping only moves the Fermi level in the static crystal's bands, which is crude at 10²¹ per cm³. Phonon drag and polarons are left out, and whether the crystal can be so doped or so heated isn't calculated.", "The remaining notes are on the crystal's structure and ground state.", "r²SCAN puts Cu's and Ag's filled d levels too high, so such a compound's gap is typically 0.6 to 1.1 eV too narrow, and can close."], "caution": "Some of these results are doubtful; see the notes after them.", "structure": {"cell": {"a": 5.7, "c": 11.378}, "sites": [["Cu", "2a", 0, 0, 0], ["Cu", "2c", 0, 0.5, 0.25], ["Zn", "2b", 0, 0, 0.5], ["Sn", "2d", 0, 0.5, 0.75], ["Se", "8g", 0.2333, 0.259, 0.1201]], "relaxed_in": "r²SCAN", "starting_structure": "a calculated one from the Materials Project"}, "values": {"net_doping_per_cm3": [1e+18, 1e+19, 1e+20, 1e+21], "seebeck_coefficient_microvolt_per_K": {"300 K": [-206, -71, -51, null], "600 K": [-304, -141, -93, null], "900 K": [-370, -218, -133, null]}, "seebeck_coefficient_with_scattering_by_density_of_states_microvolt_per_K": {"300 K": [-150, -31, 39, null], "600 K": [-233, -69, 41, null], "900 K": [-289, -114, 19, null]}, "seebeck_coefficient_by_axis_microvolt_per_K": {"a": {"300 K": [-206, -72, -54, null], "600 K": [-305, -143, -99, null], "900 K": [-375, -223, -143, null]}, "c": {"300 K": [-205, -71, -44, null], "600 K": [-302, -137, -77, null], "900 K": [-358, -205, -107, null]}}, "conductivity_over_relaxation_time_1e18_per_ohm_m_s": {"300 K": [0.25, 2.0, 11, null], "600 K": [0.21, 1.8, 10, null], "900 K": [0.18, 1.5, 9.1, null]}, "conductivity_over_relaxation_time_by_axis_1e18_per_ohm_m_s": {"a": {"300 K": [0.25, 2.1, 12, null], "600 K": [0.22, 1.9, 11, null], "900 K": [0.19, 1.6, 10, null]}, "c": {"300 K": [0.23, 1.9, 9.2, null], "600 K": [0.2, 1.7, 8.5, null], "900 K": [0.16, 1.3, 7.3, null]}}, "undoped_seebeck_coefficient_microvolt_per_K": {"600 K": -431, "900 K": -268}, "undoped_seebeck_coefficient_with_scattering_by_density_of_states_microvolt_per_K": {"600 K": -615, "900 K": -402}, "undoped_seebeck_coefficient_by_axis_microvolt_per_K": {"a": {"600 K": -440, "900 K": -280}, "c": {"600 K": -411, "900 K": -239}}, "undoped_conductivity_over_relaxation_time_1e18_per_ohm_m_s": {"600 K": 0.0026, "900 K": 0.053}, "undoped_conductivity_over_relaxation_time_by_axis_1e18_per_ohm_m_s": {"a": {"600 K": 0.0026, "900 K": 0.055}, "c": {"600 K": 0.0024, "900 K": 0.049}}, "undoped_carriers_of_each_sign_per_cm3": {"600 K": 1e+16, "900 K": 2.6e+17}, "fermi_level_above_the_conduction_band_bottom_eV": {"300 K": [0.02, 0.14, 0.4, null], "600 K": [-0.05, 0.12, 0.37, null], "900 K": [-0.14, 0.06, 0.32, null]}, "conductivity_mass_in_electron_masses": {"300 K": [0.11, 0.14, 0.26, null], "600 K": [0.13, 0.16, 0.28, null], "900 K": [0.17, 0.19, 0.31, null]}, "seebeck_mass_in_electron_masses": {"300 K": [0.1, 0.11, 0.37, null], "600 K": [0.11, 0.13, 0.35, null], "900 K": [0.15, 0.17, 0.37, null]}, "highest_power_factor_over_relaxation_time_1e10_W_per_m_K2_s": {"300 K": 3.5, "600 K": 12, "900 K": 22}, "doping_at_that_power_factor_per_cm3": {"300 K": 2e+20, "600 K": 3e+20, "900 K": 4e+20}, "seebeck_coefficient_at_that_power_factor_microvolt_per_K": {"300 K": -44, "600 K": -74, "900 K": -97}, "with_a_coefficient_of_at_least_100_microvolt_per_K": {"highest_power_factor_over_relaxation_time_1e10_W_per_m_K2_s": {"300 K": 1.2, "600 K": 4.4, "900 K": 22}, "doping_at_that_power_factor_per_cm3": {"300 K": 3e+18, "600 K": 3e+19, "900 K": 3e+20}, "seebeck_coefficient_at_that_power_factor_microvolt_per_K": {"300 K": -134, "600 K": -101, "900 K": -100}}, "gap_of_these_bands_eV": 0.75}, "ground_state": {"method": "r²SCAN", "program": "dft", "energy_above_hull_meV_per_atom": 6, "magnetic_order": "none"}, "notes_on_the_results": {"notes": ["The bands are r²SCAN's, corrected by a fit to HSE06's own levels at 51 k-points. Near the edges the fit misses a point that is left out of it by about 10 meV, on average.", "The bands have a gap of 0.75 eV, against a gap of 0.04 eV in r²SCAN with spin–orbit coupling. HSE06 was made self-consistent on a thin k-mesh, which can widen a narrow gap by about 0.05 eV.", "Within 0.3 eV of their bottom, the conduction bands have minima at Γ (one valley). Near the valence band's top the fit misses one of HSE06's own levels by 37 meV.", "The undoped crystal's own electrons and holes change the coefficient by 10 μV/K or more up to 10¹⁸ per cm³ at 900 K, and the second set's often at heavier doping and lower temperature too. Those values hang on the gap, and on giving electrons and holes the same relaxation time.", "The undoped values hang on the gap, and the coefficient above all on the assumption that electrons and holes have the same relaxation time. At 600 K they hold only for a perfect crystal, since a real one's defects can outnumber so few carriers. At 300 K the gap is too wide for the sums to give them.", "A null Seebeck coefficient at one doping is where the Fermi level would lie over 0.5 eV beyond the gap, which wasn't calculated.", "The highest power factor is sought among the dopings of 10¹⁷ to 10²¹ per cm³ that give the coefficient the carriers' own sign, and leave the Fermi level within 0.5 eV of the gap. At 900 K it is still rising at one of those limits. At 300, 600 and 900 K its coefficient is under 100 μV/K in size, so the carriers' own conduction of heat would leave a poor thermoelectric."]}, "run_times": {"this_property": ["r²SCAN+SOC single point with band energies, 8 runs (8 atoms, 300 k-points): from 53 s (bands at 3 k-points) to 2.7 min (bands at 66 k-points) on 16 vCPUs (AMD EPYC), summing to 13 min.", "Gaussian-process model of a hybrid's correction to the bands, 4 runs: 1 to 2 s each on 4 vCPUs (AMD EPYC), summing to 7 s.", "HSE06+SOC single point with band energies, 3 runs (8 atoms, 16 k-points, light settings): from 6.9 min (bands at 18 k-points) to 8.0 min (bands at 14 k-points) on 16 vCPUs (AMD EPYC), summing to 22 min.", "BoltzTraP2, band interpolation and Boltzmann transport (8 atoms, 10 bands, 234 irreducible k-points): 12 s on 4 vCPUs (AMD EPYC).", "BoltzTraP2, band interpolation and search for valleys (8 atoms, 10 bands, 234 irreducible k-points): 11 s on 4 vCPUs (AMD EPYC).", "Together these used 9.4 vCPU-hours."]}}